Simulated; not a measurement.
{"formula": "MnPdS4", "space_group": "Imma", "property": "effective masses", "method": {"name": "r²SCAN without spin–orbit coupling or phonons, as the bare bands' conductivity masses, averaged over each edge's carriers at 300 K", "program": "The DFT code and BoltzTraP2 26.3.1", "known_error": "We have no test on magnets, whose masses depend strongly on the functional."}, "notes": ["A carrier's mass is the harmonic mean over directions.", "The distance to the next band is the least at one k-point, among the states within 0.1 eV of the edge.", "The moments are held in their order, which a real crystal may have lost at 300 K. Another order, even of nearly the same energy, can halve or double a heavy mass.", "The remaining notes are on the crystal's structure and ground state.", "r²SCAN can choose the wrong magnetic order, or give one to a crystal that really has none."], "caution": "Some of these results are doubtful; see the notes after them.", "structure": {"cell": {"a": 6.765, "b": 7.076, "c": 9.72}, "sites": [["Mn", "4c", 0.25, 0.25, 0.25], ["Pd", "4a", 0, 0, 0], ["S", "8h", 0, 0.0206, 0.2462], ["S", "8i", 0.2374, 0.25, 0.0093]], "relaxed_in": "r²SCAN", "starting_structure": "a calculated one from the Alexandria database"}, "values": {"electron_mass_mₑ": 0.5, "electron_masses_by_direction_mₑ": {"along c": 0.46, "along b": 0.47, "along a": 0.57}, "electron_density_of_states_mass_mₑ": 1.0, "effective_density_of_conduction_states_at_300_K_per_cm3": 2.5e+19, "distance_to_the_next_conduction_band_of_its_spin_eV": 0.0, "hole_mass_mₑ": 0.82, "hole_masses_by_direction_mₑ": {"along a": 0.37, "along b": 1.9, "along c": 2.1}, "hole_density_of_states_mass_mₑ": 1.2, "effective_density_of_valence_states_at_300_K_per_cm3": 3.4e+19, "distance_to_the_next_valence_band_of_its_spin_eV": 0.11}, "ground_state": {"method": "r²SCAN", "program": "dft", "energy_above_hull_meV_per_atom": 65, "magnetic_order": "antiferromagnetic"}, "notes_on_the_results": {"notes": ["The gap of these bands, 0.26 eV, is well under HSE06's, 0.62, but HSE06 can overstate the gaps of such compounds, so either may be the nearer.", "The real crystal may be a metal, without these band edges.", "The magnetic cell is twice as large as the crystal's primitive cell. That folds the bands, so the next band can be the same one, brought from another wavevector.", "The remaining notes are on the crystal's structure and ground state.", "Calculated moments can open a gap as narrow as this crystal's in one that is really a metal, as r²SCAN's do in TaSe₂, though a real gap may also be wider."]}, "run_times": {"this_property": ["r²SCAN single point with band energies, 7 runs (24 atoms, 90 k-points, spin-polarised): from 20 s (bands at 1 k-point) to 90 s (bands at 320 k-points) on 16 vCPUs, summing to 7.1 min.", "BoltzTraP2, band interpolation and Boltzmann transport (24 atoms, 16 bands, 673 irreducible k-points): 14 s on 4 vCPUs (AMD EPYC).", "Together these used 1.9 vCPU-hours."]}}